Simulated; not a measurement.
{"formula": "YFeCoP2", "space_group": "I-4m2", "property": "a calculation that gave no result", "of": {"calculation": "magnetocrystalline anisotropy", "settings": {"functional": "r2SCAN", "self-consistent": false}}, "method": {"name": "magnetocrystalline anisotropy, for the crystal as relaxed in r²SCAN", "program": "dft"}, "notes": ["The remaining notes are on the crystal's structure and ground state.", "r²SCAN puts the magnetic metals Cr, Fe and Co too low in energy beside many of their compounds, so one that has been made can seem unstable, most of all where that element is among its competing phases.", "r²SCAN can give a metal moments that are too large, or that the real one lacks, and can choose the wrong order."], "structure": {"cell": {"a": 3.843, "c": 9.416}, "sites": [["Y", "2a", 0, 0, 0], ["Fe", "2c", 0, 0.5, 0.25], ["Co", "2d", 0, 0.5, 0.75], ["P", "4e", 0, 0, 0.3675]], "relaxed_in": "r²SCAN", "starting_structure": "a calculated one from the Open Quantum Materials Database"}, "ground_state": {"method": "r²SCAN", "program": "dft", "energy_above_hull_meV_per_atom": 64, "magnetic_order": "antiferromagnetic"}, "notes_on_the_results": {"notes": ["The anisotropy is not settled, since the spins' response to spin–orbit coupling comes out unstable. An unstable response may be the method's fault, or the calculated collinear order may be no minimum."]}, "run_times": {"this_calculation": ["r²SCAN single point with force-theorem magnetic anisotropy, stopped by an error, 3 runs (20 atoms, 147 k-points, spin-polarised): 73 s to 1.8 min each on 16 vCPUs (AMD EPYC), summing to 4.3 min."]}}